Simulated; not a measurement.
{"material": "amorphous Sr₀.₇Y₀.₃O₁.₁₅ on Ge", "family": "amorphous insulators on silicon, germanium and other cubic channels", "design": {"channel": "Ge", "host": "Sr", "guest": "Y", "share": 0.3, "nitrogen": 0}, "what": "one periodic stack of amorphous Sr₀.₇Y₀.₃O₁.₁₅ and Ge(001), with two interfaces", "formula": "Sr42Y18Ge88O85", "method": "A stack is periodic, with two abrupt interfaces on Ge(001), and has no native oxide, interlayer, hydrogen or fixed charge. The insulator has just enough extra anions to take the electrons of the faces' cut bonds. The insulator was melted and quenched between the faces by the learned potential PET-MAD, with every mass set to 25 u, under restraints that keep the channel whole, its back bonds free of anions, the anions apart and the film unpolarised. Then r²SCAN relaxed it for up to about eight steps at one k-point, with the channel's inner planes held, and lined up the two sides by the potentials at their atoms. The insulator's edges are medians over 6 cells of the glass alone, which PET-MAD quenched and r²SCAN relaxed. They are from PBE0 with 1/ε∞ of exact exchange, in one snapshot of PET-MAD's zero-point and 300 K vibrations. The channel's edges are HSE06's at r²SCAN's lattice, with the valence edge raised as spin–orbit coupling raises r²SCAN's. The code is our DFT code, but for the channel's lattice and spin–orbit shift and the glass's ε∞, which are VASP's.", "check_against_measurements": {"summary": "This method failed its check, against internal photoemission from one group on 12 channels and photoemission from seven groups on silicon. Between channels, a change in the insulator's conduction edge over the channel's valence edge was 0.68 eV off (root mean square), where 0.5 was allowed and predicting no change gives 0.70. A change of insulator was 0.69 eV off for electrons, against 0.64, and 0.87 for holes, against 0.92. Without silica, both were about twice as far off as predicting no change. Against internal photoemission, the conduction edges of insulators other than silica lay 0.5 eV too low on silicon, on average, and 0.5 eV too high on germanium. Barriers for holes were 0.7 eV too high on average, and Al₂O₃'s and HfO₂'s on silicon 0.9 to 2.3 eV too high. Nine of the alloy channels weren't compared, SiGe among them. The channel's gap, which the barrier for electrons subtracts, is unchecked, as are the density, the permittivity and the bonds.", "properties": {}}, "caveats": ["The potential feels no long-range field, and it sets where the ions near the interface end up, and so the interface's dipole. Melting eight pairs again in r²SCAN moved their mean barriers by up to 0.7 eV, and the standard errors leave that out.", "A stack has a gap if r²SCAN gives it over 0.3 eV at its one k-point. The others are averaged in, and the mean is unsound if they are the majority.", "By our own rule, a cell is partly crystallised if its cations' strongest Bragg peak is over half a perfect crystal's. Glassy ones have 0.15 to 0.4 of it, and some lie between.", "The hybrid's gaps of these glasses can miss those of real films by about 2 eV either way. Silica's is 9.9 eV against a measured 8.9 (Afanas'ev and Stesmans, 2000)."], "this_stack": {"electron_barrier_ev": 2.266, "hole_barrier_ev": 1.787, "r2scan_gap_at_one_k_point_ev": 0.946}, "mean_of_all_stacks": {"electron_barrier_ev": 2.061, "hole_barrier_ev": 1.992, "percent_with_a_gap": 100.0}, "partly_crystallised": false, "strongest_bragg_peak_of_the_cations": 0.211, "mean_atom_of_the_channel_faces": {"bonds_to_insulator_anions": 2.0, "bonds_to_insulator_cations": 0.0, "bonds_along_the_face": 0.0, "share_with_under_four_bonds": 0.0}, "largest_force_left_ev_angstrom": 0.065, "quench_ps": 13.8, "structure_from_learned_potential": {"lattice_angstrom": [[11.361, 0.0, 0.0], [0.0, 11.361, 0.0], [0.0, 0.0, 37.562]], "sites_fractional": [["Ge", 0.9837, 0.9625, 0.3815], ["Ge", 0.2608, 0.2623, 0.3754], ["Ge", 0.9925, 0.4777, 0.3801], ["Ge", 0.2745, 0.7483, 0.38], ["Ge", 0.484, 0.9784, 0.3829], ["Ge", 0.7686, 0.2523, 0.378], ["Ge", 0.4783, 0.4777, 0.3759], ["Ge", 0.7642, 0.7594, 0.3777], ["Ge", 0.1221, 0.3712, 0.3386], ["Ge", 0.3768, 0.1163, 0.3424], ["Ge", 0.1267, 0.8603, 0.3434], ["Ge", 0.3802, 0.6232, 0.3381], ["Ge", 0.6249, 0.3651, 0.3413], ["Ge", 0.8805, 0.1108, 0.3421], ["Ge", 0.6246, 0.8757, 0.3424], ["Ge", 0.8792, 0.6202, 0.342], ["Ge", 0.9965, 0.2441, 0.3028], ["Ge", 0.2459, 0.9953, 0.3046], ["Ge", 0.0005, 0.7456, 0.3035], ["Ge", 0.248, 0.5, 0.3023], ["Ge", 0.4977, 0.2441, 0.3034], ["Ge", 0.7475, 0.9992, 0.3035], ["Ge", 0.5036, 0.7518, 0.3025], ["Ge", 0.7487, 0.4978, 0.3041], ["Ge", 0.125, 0.125, 0.2647], ["Ge", 0.375, 0.375, 0.2647], ["Ge", 0.125, 0.625, 0.2647], ["Ge", 0.375, 0.875, 0.2647], ["Ge", 0.625, 0.125, 0.2647], ["Ge", 0.875, 0.375, 0.2647], ["Ge", 0.625, 0.625, 0.2647], ["Ge", 0.875, 0.875, 0.2647], ["Ge", 0.0, 0.0, 0.2268], ["Ge", 0.25, 0.25, 0.2268], ["Ge", 0.0, 0.5, 0.2268], ["Ge", 0.25, 0.75, 0.2268], ["Ge", 0.5, 0.0, 0.2268], ["Ge", 0.75, 0.25, 0.2268], ["Ge", 0.5, 0.5, 0.2268], ["Ge", 0.75, 0.75, 0.2268], ["Ge", 0.125, 0.375, 0.189], ["Ge", 0.375, 0.125, 0.189], ["Ge", 0.125, 0.875, 0.189], ["Ge", 0.375, 0.625, 0.189], ["Ge", 0.625, 0.375, 0.189], ["Ge", 0.875, 0.125, 0.189], ["Ge", 0.625, 0.875, 0.189], ["Ge", 0.875, 0.625, 0.189], ["Ge", 0.0, 0.25, 0.1512], ["Ge", 0.25, 0.0, 0.1512], ["Ge", 0.0, 0.75, 0.1512], ["Ge", 0.25, 0.5, 0.1512], ["Ge", 0.5, 0.25, 0.1512], ["Ge", 0.75, 0.0, 0.1512], ["Ge", 0.5, 0.75, 0.1512], ["Ge", 0.75, 0.5, 0.1512], ["Ge", 0.125, 0.125, 0.1134], ["Ge", 0.375, 0.375, 0.1134], ["Ge", 0.125, 0.625, 0.1134], ["Ge", 0.375, 0.875, 0.1134], ["Ge", 0.625, 0.125, 0.1134], ["Ge", 0.875, 0.375, 0.1134], ["Ge", 0.625, 0.625, 0.1134], ["Ge", 0.875, 0.875, 0.1134], ["Ge", 0.0054, 0.9989, 0.0754], ["Ge", 0.2499, 0.2483, 0.0745], ["Ge", 0.0037, 0.4993, 0.0738], ["Ge", 0.2514, 0.7485, 0.0743], ["Ge", 0.5019, 0.9997, 0.0752], ["Ge", 0.746, 0.2538, 0.0745], ["Ge", 0.5035, 0.4989, 0.0722], ["Ge", 0.7485, 0.749, 0.0747], ["Ge", 0.1313, 0.3742, 0.0349], ["Ge", 0.376, 0.1212, 0.037], ["Ge", 0.1315, 0.8763, 0.0362], ["Ge", 0.3791, 0.6299, 0.0347], ["Ge", 0.6261, 0.3712, 0.0311], ["Ge", 0.8791, 0.1291, 0.0403], ["Ge", 0.6229, 0.874, 0.0369], ["Ge", 0.8764, 0.6273, 0.0365], ["Ge", 0.9901, 0.256, 0.9996], ["Ge", 0.2825, 0.975, 0.9976], ["Ge", 0.9796, 0.7777, 0.0002], ["Ge", 0.2672, 0.4926, 0.997], ["Ge", 0.469, 0.2597, 0.995], ["Ge", 0.7602, 0.9992, 0.0042], ["Ge", 0.4925, 0.7655, 0.9945], ["Ge", 0.7782, 0.4866, 0.9962], ["O", 0.8246, 0.5316, 0.7408], ["Sr", 0.9948, 0.4888, 0.4997], ["Sr", 0.0183, 0.4481, 0.7616], ["O", 0.384, 0.3899, 0.9847], ["Sr", 0.2989, 0.2483, 0.609], ["Sr", 0.1184, 0.6489, 0.9136], ["Sr", 0.3495, 0.4907, 0.5482], ["O", 0.8013, 0.9215, 0.4903], ["O", 0.644, 0.9354, 0.6195], ["O", 0.9971, 0.2689, 0.494], ["O", 0.028, 0.7659, 0.9564], ["O", 0.2241, 0.0406, 0.9597], ["Sr", 0.0115, 0.9418, 0.5125], ["O", 0.819, 0.3365, 0.6537], ["O", 0.0442, 0.0199, 0.4202], ["O", 0.8708, 0.3745, 0.3884], ["Sr", 0.8896, 0.2222, 0.5447], ["O", 0.827, 0.7473, 0.8073], ["Sr", 0.8788, 0.0833, 0.7718], ["O", 0.2995, 0.6616, 0.6963], ["Y", 0.8445, 0.5183, 0.6799], ["Sr", 0.741, 0.4543, 0.5998], ["Sr", 0.9614, 0.2381, 0.6938], ["Sr", 0.3305, 0.8288, 0.6549], ["O", 0.3214, 0.0635, 0.8005], ["O", 0.9823, 0.4936, 0.8938], ["Sr", 0.4963, 0.0659, 0.6477], ["Sr", 0.7222, 0.744, 0.6364], ["Sr", 0.2459, 0.8258, 0.7392], ["Y", 0.6527, 0.5976, 0.5252], ["Y", 0.2812, 0.1345, 0.9098], ["O", 0.0398, 0.4831, 0.4246], ["O", 0.0321, 0.7572, 0.7418], ["O", 0.3861, 0.8721, 0.9768], ["O", 0.617, 0.7242, 0.7448], ["O", 0.3582, 0.3813, 0.3869], ["Sr", 0.0828, 0.6608, 0.6801], ["Y", 0.8969, 0.3545, 0.9249], ["O", 0.4333, 0.5515, 0.8715], ["O", 0.7014, 0.7109, 0.8768], ["O", 0.2491, 0.7953, 0.8019], ["O", 0.4573, 0.2048, 0.9504], ["Sr", 0.4719, 0.3877, 0.8253], ["Y", 0.1733, 0.146, 0.776], ["O", 0.8707, 0.893, 0.9874], ["O", 0.5889, 0.2425, 0.7889], ["O", 0.5105, 0.5176, 0.4199], ["O", 0.6244, 0.9699, 0.8915], ["O", 0.4181, 0.2722, 0.6652], ["Sr", 0.0448, 0.3963, 0.6123], ["O", 0.5109, 0.0163, 0.4271], ["O", 0.7811, 0.5614, 0.4834], ["Sr", 0.6834, 0.0708, 0.466], ["Sr", 0.4879, 0.7169, 0.4434], ["Sr", 0.7266, 0.9312, 0.5544], ["O", 0.0989, 0.2967, 0.8026], ["Y", 0.2878, 0.6363, 0.8311], ["Y", 0.5561, 0.2553, 0.5542], ["O", 0.291, 0.0304, 0.6307], ["Y", 0.1841, 0.2395, 0.5206], ["Sr", 0.5922, 0.9278, 0.7448], ["Sr", 0.257, 0.0335, 0.4401], ["O", 0.5855, 0.442, 0.5509], ["Sr", 0.3742, 0.4126, 0.9171], ["O", 0.2718, 0.6768, 0.4208], ["Sr", 0.7496, 0.8406, 0.9307], ["O", 0.064, 0.0044, 0.8121], ["O", 0.2096, 0.2343, 0.4188], ["O", 0.9293, 0.5821, 0.6299], ["O", 0.9427, 0.2623, 0.8719], ["Sr", 0.0248, 0.9863, 0.9407], ["O", 0.5716, 0.3955, 0.7228], ["O", 0.8905, 0.3753, 0.9877], ["O", 0.634, 0.154, 0.6889], ["O", 0.797, 0.0705, 0.8299], ["Y", 0.2392, 0.9429, 0.8421], ["O", 0.7345, 0.6982, 0.5694], ["O", 0.6616, 0.5364, 0.6557], ["Y", 0.8117, 0.7259, 0.7458], ["O", 0.144, 0.8776, 0.6763], ["O", 0.8709, 0.2848, 0.7537], ["O", 0.2557, 0.7686, 0.8756], ["O", 0.1353, 0.0439, 0.8866], ["O", 0.3894, 0.9713, 0.7036], ["O", 0.8063, 0.9255, 0.7374], ["O", 0.3744, 0.0114, 0.8788], ["Sr", 0.7632, 0.106, 0.6366], ["O", 0.6113, 0.248, 0.6089], ["Sr", 0.0741, 0.0501, 0.6114], ["O", 0.8949, 0.9256, 0.8886], ["O", 0.0034, 0.7235, 0.5113], ["O", 0.0977, 0.2213, 0.5717], ["Sr", 0.2504, 0.394, 0.683], ["O", 0.7034, 0.6946, 0.4158], ["O", 0.8636, 0.7318, 0.6869], ["O", 0.5885, 0.8909, 0.8096], ["O", 0.4935, 0.6526, 0.5016], ["O", 0.0733, 0.0544, 0.7307], ["O", 0.2105, 0.4297, 0.5021], ["O", 0.7256, 0.3001, 0.9118], ["Sr", 0.9958, 0.2306, 0.4347], ["Y", 0.7107, 0.3817, 0.7631], ["Sr", 0.8523, 0.5866, 0.8481], ["O", 0.9158, 0.0094, 0.5675], ["O", 0.5251, 0.2434, 0.873], ["Sr", 0.4396, 0.8338, 0.9054], ["O", 0.1838, 0.0663, 0.4951], ["O", 0.2377, 0.3077, 0.8856], ["O", 0.3679, 0.2667, 0.5469], ["O", 0.8747, 0.8572, 0.3977], ["Sr", 0.9418, 0.6583, 0.5695], ["O", 0.2455, 0.4573, 0.6067], ["O", 0.1386, 0.2287, 0.6551], ["Y", 0.9647, 0.9119, 0.7011], ["Sr", 0.5899, 0.6753, 0.8101], ["O", 0.771, 0.5295, 0.9519], ["O", 0.5564, 0.7224, 0.9536], ["O", 0.7491, 0.2229, 0.4235], ["Y", 0.2206, 0.0835, 0.687], ["Y", 0.737, 0.892, 0.8468], ["Y", 0.0916, 0.3761, 0.855], ["O", 0.2572, 0.2279, 0.7286], ["Sr", 0.618, 0.56, 0.9097], ["Sr", 0.4756, 0.5849, 0.7266], ["Sr", 0.5086, 0.0766, 0.8308], ["Sr", 0.7338, 0.2707, 0.8464], ["Y", 0.6036, 0.3348, 0.6672], ["O", 0.6974, 0.467, 0.8192], ["O", 0.1035, 0.5632, 0.8273], ["O", 0.005, 0.2068, 0.9554], ["Y", 0.612, 0.1464, 0.918], ["O", 0.9109, 0.4432, 0.5593], ["O", 0.7069, 0.045, 0.963], ["O", 0.3697, 0.8702, 0.3948], ["Y", 0.9688, 0.0743, 0.8586], ["O", 0.6775, 0.1427, 0.5264], ["O", 0.413, 0.5647, 0.7906], ["O", 0.2334, 0.5354, 0.9537], ["Sr", 0.0351, 0.7845, 0.8033], ["Sr", 0.2566, 0.4724, 0.442], ["Sr", 0.4704, 0.2052, 0.7333], ["O", 0.9399, 0.0467, 0.6613], ["Sr", 0.7169, 0.4738, 0.4323], ["Sr", 0.8668, 0.7499, 0.4628], ["O", 0.0394, 0.4546, 0.6963]]}, "structure_after_r2scan": {"lattice_angstrom": [[11.361, 0.0, 0.0], [0.0, 11.361, 0.0], [0.0, 0.0, 37.562]], "sites_fractional": [["Ge", 0.9807, 0.9699, 0.3803], ["Ge", 0.2615, 0.269, 0.3766], ["Ge", 0.9913, 0.4813, 0.3797], ["Ge", 0.2704, 0.756, 0.3788], ["Ge", 0.483, 0.9817, 0.381], ["Ge", 0.7679, 0.2603, 0.3782], ["Ge", 0.4753, 0.484, 0.3775], ["Ge", 0.7664, 0.7646, 0.3765], ["Ge", 0.123, 0.3742, 0.3389], ["Ge", 0.376, 0.1237, 0.3425], ["Ge", 0.1229, 0.8659, 0.3426], ["Ge", 0.3778, 0.6264, 0.3385], ["Ge", 0.6225, 0.3715, 0.3422], ["Ge", 0.8777, 0.1176, 0.3419], ["Ge", 0.6238, 0.8766, 0.3413], ["Ge", 0.8799, 0.624, 0.3415], ["Ge", 0.9981, 0.2464, 0.3025], ["Ge", 0.2476, 0.9978, 0.3043], ["Ge", 0.001, 0.7475, 0.3024], ["Ge", 0.2492, 0.501, 0.302], ["Ge", 0.4993, 0.2476, 0.3032], ["Ge", 0.7483, 0.0009, 0.3029], ["Ge", 0.5031, 0.7513, 0.3019], ["Ge", 0.7494, 0.4991, 0.3039], ["Ge", 0.125, 0.125, 0.2647], ["Ge", 0.375, 0.375, 0.2647], ["Ge", 0.125, 0.625, 0.2647], ["Ge", 0.375, 0.875, 0.2647], ["Ge", 0.625, 0.125, 0.2647], ["Ge", 0.875, 0.375, 0.2647], ["Ge", 0.625, 0.625, 0.2647], ["Ge", 0.875, 0.875, 0.2647], ["Ge", 0.0, 0.0, 0.2268], ["Ge", 0.25, 0.25, 0.2268], ["Ge", 0.0, 0.5, 0.2268], ["Ge", 0.25, 0.75, 0.2268], ["Ge", 0.5, 0.0, 0.2268], ["Ge", 0.75, 0.25, 0.2268], ["Ge", 0.5, 0.5, 0.2268], ["Ge", 0.75, 0.75, 0.2268], ["Ge", 0.125, 0.375, 0.189], ["Ge", 0.375, 0.125, 0.189], ["Ge", 0.125, 0.875, 0.189], ["Ge", 0.375, 0.625, 0.189], ["Ge", 0.625, 0.375, 0.189], ["Ge", 0.875, 0.125, 0.189], ["Ge", 0.625, 0.875, 0.189], ["Ge", 0.875, 0.625, 0.189], ["Ge", 0.0, 0.25, 0.1512], ["Ge", 0.25, 0.0, 0.1512], ["Ge", 0.0, 0.75, 0.1512], ["Ge", 0.25, 0.5, 0.1512], ["Ge", 0.5, 0.25, 0.1512], ["Ge", 0.75, 0.0, 0.1512], ["Ge", 0.5, 0.75, 0.1512], ["Ge", 0.75, 0.5, 0.1512], ["Ge", 0.125, 0.125, 0.1134], ["Ge", 0.375, 0.375, 0.1134], ["Ge", 0.125, 0.625, 0.1134], ["Ge", 0.375, 0.875, 0.1134], ["Ge", 0.625, 0.125, 0.1134], ["Ge", 0.875, 0.375, 0.1134], ["Ge", 0.625, 0.625, 0.1134], ["Ge", 0.875, 0.875, 0.1134], ["Ge", 0.0029, 0.0007, 0.0759], ["Ge", 0.2472, 0.2513, 0.0753], ["Ge", 0.0008, 0.5013, 0.074], ["Ge", 0.2499, 0.7498, 0.0751], ["Ge", 0.4997, 0.0017, 0.0761], ["Ge", 0.7455, 0.2543, 0.0751], ["Ge", 0.5015, 0.4999, 0.073], ["Ge", 0.7476, 0.7497, 0.0753], ["Ge", 0.1287, 0.377, 0.0354], ["Ge", 0.3716, 0.1233, 0.0386], ["Ge", 0.1259, 0.8757, 0.0373], ["Ge", 0.3772, 0.6319, 0.0356], ["Ge", 0.6225, 0.3705, 0.0324], ["Ge", 0.8772, 0.13, 0.0404], ["Ge", 0.6212, 0.8759, 0.0383], ["Ge", 0.8714, 0.627, 0.0362], ["Ge", 0.9871, 0.2598, 0.0004], ["Ge", 0.2738, 0.9799, 0.0001], ["Ge", 0.9744, 0.7786, 0.0005], ["Ge", 0.2648, 0.4968, 0.998], ["Ge", 0.4623, 0.2634, 0.9973], ["Ge", 0.7561, 0.0001, 0.0052], ["Ge", 0.4875, 0.7723, 0.9964], ["Ge", 0.7708, 0.4839, 0.9972], ["O", 0.8116, 0.5466, 0.7411], ["Sr", 0.9863, 0.5022, 0.501], ["Sr", 0.004, 0.4632, 0.7608], ["O", 0.3834, 0.3959, 0.9871], ["Sr", 0.2825, 0.2541, 0.6099], ["Sr", 0.1178, 0.6522, 0.9125], ["Sr", 0.3291, 0.4965, 0.5535], ["O", 0.804, 0.9419, 0.4917], ["O", 0.6287, 0.9509, 0.6193], ["O", 0.9888, 0.2844, 0.4951], ["O", 0.0247, 0.7659, 0.9572], ["O", 0.2154, 0.0427, 0.9621], ["Sr", 0.0024, 0.9567, 0.5165], ["O", 0.8083, 0.3551, 0.6532], ["O", 0.0407, 0.0251, 0.4192], ["O", 0.8708, 0.3798, 0.3893], ["Sr", 0.8769, 0.2358, 0.5451], ["O", 0.8155, 0.7636, 0.8086], ["Sr", 0.8685, 0.0989, 0.7734], ["O", 0.2876, 0.6793, 0.6978], ["Y", 0.8311, 0.5345, 0.6799], ["Sr", 0.7247, 0.475, 0.5991], ["Sr", 0.9433, 0.2515, 0.6944], ["Sr", 0.317, 0.8447, 0.6562], ["O", 0.3091, 0.0855, 0.8035], ["O", 0.969, 0.5042, 0.8956], ["Sr", 0.4836, 0.0783, 0.6496], ["Sr", 0.7127, 0.7628, 0.6366], ["Sr", 0.2342, 0.8403, 0.7402], ["Y", 0.6493, 0.6191, 0.5243], ["Y", 0.2612, 0.147, 0.9127], ["O", 0.0401, 0.4924, 0.4236], ["O", 0.019, 0.7707, 0.7433], ["O", 0.3793, 0.8784, 0.9805], ["O", 0.6072, 0.7407, 0.7465], ["O", 0.3573, 0.3871, 0.3902], ["Sr", 0.0701, 0.6758, 0.6816], ["Y", 0.8944, 0.3579, 0.9255], ["O", 0.4207, 0.5634, 0.8735], ["O", 0.6927, 0.726, 0.8779], ["O", 0.2367, 0.8139, 0.8033], ["O", 0.4499, 0.2085, 0.9533], ["Sr", 0.4675, 0.4079, 0.8258], ["Y", 0.1628, 0.1651, 0.777], ["O", 0.8655, 0.8931, 0.9884], ["O", 0.5796, 0.2594, 0.7902], ["O", 0.5109, 0.5315, 0.4204], ["O", 0.614, 0.9791, 0.8928], ["O", 0.4071, 0.2857, 0.665], ["Sr", 0.0258, 0.4071, 0.6143], ["O", 0.5203, 0.0037, 0.4254], ["O", 0.7801, 0.5727, 0.4838], ["Sr", 0.6768, 0.0802, 0.4665], ["Sr", 0.4975, 0.7452, 0.4386], ["Sr", 0.7085, 0.9438, 0.5541], ["O", 0.0957, 0.3204, 0.8029], ["Y", 0.2827, 0.6568, 0.8327], ["Y", 0.5439, 0.2774, 0.553], ["O", 0.2768, 0.0438, 0.6326], ["Y", 0.1725, 0.2523, 0.5209], ["Sr", 0.5814, 0.943, 0.7462], ["Sr", 0.2458, 0.0327, 0.4406], ["O", 0.5621, 0.467, 0.5484], ["Sr", 0.3759, 0.4132, 0.9169], ["O", 0.2665, 0.691, 0.4205], ["Sr", 0.7389, 0.8519, 0.9308], ["O", 0.0546, 0.0226, 0.8139], ["O", 0.2068, 0.2342, 0.4189], ["O", 0.9208, 0.5996, 0.6311], ["O", 0.9393, 0.2752, 0.8719], ["Sr", 0.0174, 0.9851, 0.9412], ["O", 0.5629, 0.4112, 0.7227], ["O", 0.8886, 0.3794, 0.989], ["O", 0.6248, 0.1727, 0.6872], ["O", 0.7863, 0.085, 0.832], ["Y", 0.2306, 0.9614, 0.8433], ["O", 0.7271, 0.71, 0.5704], ["O", 0.6508, 0.5546, 0.6554], ["Y", 0.8027, 0.7413, 0.7463], ["O", 0.1301, 0.8952, 0.6783], ["O", 0.8589, 0.3003, 0.7556], ["O", 0.2531, 0.7879, 0.8772], ["O", 0.1229, 0.0516, 0.8889], ["O", 0.3786, 0.9868, 0.7048], ["O", 0.7953, 0.9408, 0.7396], ["O", 0.3648, 0.0342, 0.8817], ["Sr", 0.7503, 0.1224, 0.6337], ["O", 0.6043, 0.2746, 0.6069], ["Sr", 0.0577, 0.0621, 0.6139], ["O", 0.8845, 0.9363, 0.89], ["O", 0.9952, 0.7398, 0.5131], ["O", 0.0858, 0.2304, 0.5718], ["Sr", 0.237, 0.407, 0.682], ["O", 0.7081, 0.701, 0.4149], ["O", 0.8514, 0.7494, 0.6879], ["O", 0.5751, 0.9087, 0.8115], ["O", 0.5289, 0.7223, 0.4974], ["O", 0.058, 0.0726, 0.7323], ["O", 0.2031, 0.4442, 0.5033], ["O", 0.731, 0.285, 0.9136], ["Sr", 0.9932, 0.2337, 0.4364], ["Y", 0.6997, 0.3984, 0.7638], ["Sr", 0.8449, 0.6035, 0.8496], ["O", 0.8963, 0.0247, 0.5707], ["O", 0.5186, 0.2668, 0.8763], ["Sr", 0.4286, 0.8543, 0.9075], ["O", 0.1691, 0.0822, 0.4941], ["O", 0.223, 0.3205, 0.8891], ["O", 0.354, 0.2804, 0.5488], ["O", 0.8725, 0.8653, 0.3965], ["Sr", 0.9331, 0.6724, 0.571], ["O", 0.228, 0.4653, 0.6101], ["O", 0.1224, 0.2394, 0.6563], ["Y", 0.9506, 0.9288, 0.7022], ["Sr", 0.5847, 0.6917, 0.8103], ["O", 0.7504, 0.5214, 0.9532], ["O", 0.5486, 0.7339, 0.9551], ["O", 0.7459, 0.2285, 0.4233], ["Y", 0.2075, 0.0972, 0.6887], ["Y", 0.7262, 0.9062, 0.8472], ["Y", 0.0845, 0.3922, 0.8558], ["O", 0.2485, 0.2405, 0.7296], ["Sr", 0.6043, 0.5786, 0.9099], ["Sr", 0.4662, 0.6013, 0.7272], ["Sr", 0.4972, 0.0972, 0.832], ["Sr", 0.7266, 0.2851, 0.8479], ["Y", 0.5922, 0.3511, 0.6664], ["O", 0.6895, 0.4829, 0.8206], ["O", 0.1007, 0.5849, 0.8342], ["O", 0.0058, 0.2111, 0.9566], ["Y", 0.6007, 0.152, 0.9189], ["O", 0.8988, 0.4574, 0.5602], ["O", 0.6966, 0.0464, 0.9651], ["O", 0.3618, 0.8816, 0.3918], ["Y", 0.9578, 0.0868, 0.8603], ["O", 0.6637, 0.1604, 0.5261], ["O", 0.4076, 0.584, 0.7921], ["O", 0.2315, 0.5397, 0.9551], ["Sr", 0.0242, 0.8031, 0.8044], ["Sr", 0.2508, 0.4889, 0.4432], ["Sr", 0.4615, 0.2225, 0.7328], ["O", 0.9202, 0.0606, 0.6624], ["Sr", 0.7169, 0.4854, 0.4325], ["Sr", 0.8602, 0.7663, 0.4639], ["O", 0.0253, 0.4684, 0.6968]]}, "definitions": "The barrier for holes is the channel's valence edge less the insulator's, and that for electrons is the insulator's conduction edge less the channel's. By our own rule, the glass's valence edge passes over one filled level for every 20 anions, which in oxides usually puts it 0.2 to 0.7 eV under the highest, and with nitrogen can put it further. Its conduction edge passes over up to as many empty levels that are spread over fewer than ten atoms.", "run_times": ["r²SCAN and HSE06 on the channel's crystal in our DFT code (8 atoms): 44 s on 16 vCPUs (Intel Xeon).", "melt, quench and vibrations of the glass with PET-MAD, 6 runs (101 atoms): 1,297 to 1,345 s each on 4 vCPUs (AMD EPYC).", "r²SCAN relaxation of the glass in our DFT code, 6 runs (101 atoms): 209 to 614 s each on 16 vCPUs (AMD EPYC, Intel Xeon).", "levels of the glass in our DFT code, once with HSE06 and twice with dielectric-dependent PBE0, 6 runs (101 atoms): 263 to 509 s each on 16 vCPUs (AMD EPYC, Intel Xeon).", "melt and quench of the insulator on the channel with PET-MAD, 10 runs (233 atoms): 493 to 1,026 s each on 16 vCPUs (AMD EPYC, Intel Xeon).", "r²SCAN relaxation of the stack in our DFT code, 10 runs (233 atoms): 293 to 1,273 s each on 16 vCPUs (AMD EPYC, Intel Xeon)."]}